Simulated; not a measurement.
{"formula": "CdNi(TeO3)2", "space_group": "P1", "property": "refractive index and optical absorption", "method": {"name": "r²SCAN+U by independent particles, moved to HSE06's gap, without excitons, local fields, phonons or spin–orbit coupling", "program": "dft", "known_error": "We have no test on magnets, and in our tests on 54 other crystals with direct gaps over 1.2 eV, it missed the refractive index measured below the gap by 3% on average."}, "notes": ["In a magnet one shift for all transitions is crude, and those within an ion's own shell, which colour many such crystals, are missing. If p, d or f levels of Te form a band edge, spin–orbit coupling mixes them, which can brighten a weak or forbidden transition, though not one that parity forbids, and can shrink the spread between polarisations.", "The onsets share the error of HSE06's gap. In our tests on 44 magnetic insulators of 3d metals, HSE06 missed the measured gap, mostly an edge of absorption, by 0.7 eV on average, and was usually too wide.", "The remaining notes are on the crystal's structure and ground state.", "In our tests on oxides of divalent Mn or Ni, the gap in r²SCAN with a U was mostly too narrow, by up to 1.8 eV.", "r²SCAN+U can choose the wrong magnetic order, or give one to a crystal that really has none."], "structure": {"cell": {"a": 5.268, "b": 5.612, "c": 5.929, "alpha": 118.39, "beta": 91.36, "gamma": 112.64}, "sites": [["Cd", "1a", 0, 0, 0], ["Ni", "1a", 0.5722, 0.1037, 0.5757], ["Te", "1a", 0.2328, 0.4571, 0.6608], ["Te", "1a", 0.7145, 0.4746, 0.1948], ["O", "1a", 0.2225, 0.0902, 0.3931], ["O", "1a", 0.4296, 0.1011, 0.9095], ["O", "1a", 0.4712, 0.6315, 0.3813], ["O", "1a", 0.6136, 0.5568, 0.8341], ["O", "1a", 0.7909, 0.2498, 0.3393], ["O", "1a", 0.9647, 0.2389, 0.7982]], "relaxed_in": "r²SCAN+U (U = 2.4 eV on Ni)", "starting_structure": "a calculated one from the Alexandria database"}, "values": {"refractive_index_at_long_wavelengths": 2.16, "electronic_permittivity": 4.65, "refractive_index_at_589_nm": 2.23, "refractive_index_at_589_nm_by_polarisation": {"perpendicular to the ac plane": 2.17, "at 3° from a": 2.26, "at 4° from c": 2.27}, "birefringence_at_long_wavelengths": 0.083, "birefringence_at_589_nm": 0.101, "abbe_number": 21, "onset_of_direct_absorption_at_1_per_μm_eV": 4.03, "onset_above_band_gap_eV": 0.26, "onset_of_direct_absorption_at_10_per_μm_eV": 4.27, "direct_absorption_at_589_nm_per_μm": 0, "efficiency_of_an_ideal_solar_cell_0.5_μm_thick_by_direct_absorption_percent": 0.1}, "ground_state": {"method": "r²SCAN+U", "program": "dft", "energy_above_hull_meV_per_atom": 96, "magnetic_order": "antiferromagnetic"}, "notes_on_the_results": {"notes": ["Every transition is moved up by 0.89 eV, which makes the least direct gap 3.78 eV, as in HSE06. That is also its band gap.", "The transition across r²SCAN+U's least direct gap is weak: its Kane energy 2|p|²/m is 0.09 eV, as a mean over polarisations. The first transition at that point whose mean Kane energy is 1 eV or more lies 1.40 eV higher.", "Some polarisation reaches 1 per μm at 3.96 eV, and at 4.06 eV all of them do, a spread of 0.09 eV. The first polarisation lies at 39° from a and the last at 43° from a, 66° apart.", "Up to 11 eV, the mean ε₂, smoothed by 0.1 eV, has a peak of 5.4 at 7.0 eV."]}, "run_times": {"this_property": ["HSE06 single point with band energies (20 atoms, 32 k-points, bands at 2 k-points, spin-polarised): 2.1 min on 16 vCPUs (Intel Xeon).", "r²SCAN+U single point with independent-particle optics (20 atoms, 168 k-points, 176 bands, k·p interpolation between the k-points, spin-polarised): 3.6 min on 16 vCPUs (Intel Xeon).", "r²SCAN+U single point with independent-particle optics (20 atoms, 168 k-points, 1 k-point for the optics, 42 empty bands, spin-polarised): 3.3 min on 16 vCPUs (Intel Xeon).", "Together these used 2.4 vCPU-hours."]}}